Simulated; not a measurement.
{"formula": "CoCr(BO3)2", "space_group": "R-3", "property": "quasiparticle band gap", "method": {"name": "G₀W₀ from r²SCAN, without phonons or spin–orbit coupling, but for the values that name the coupling", "program": "VASP 6.6.1", "known_error": "In our tests on 16 magnetic insulators of 3d metals, G₀W₀ from r²SCAN missed the measured gap, mostly an optical one, by 0.35 eV on average and by 1.1 at worst, and was usually too narrow."}, "notes": ["The d orbitals of Cr are filled as in the ground state, but neither r²SCAN nor G₀W₀ has a U.", "Whether the gap is direct is judged in the zone of the magnetic cell, which is twice as large as the crystal's primitive cell and folds its bands.", "Excitations within a partly filled d shell can absorb light far below this gap.", "VASP gives the quasiparticle levels, in the ground state's magnetic order, and our own scripts extrapolate them in k-points and basis and interpolate them between k-points.", "The remaining notes are on the crystal's structure and ground state.", "r²SCAN+U can choose the wrong magnetic order, or give one to a crystal that really has none."], "caution": "Some of these results are doubtful; see the notes after them.", "structure": {"cell": {"a": 4.525, "c": 14.041}, "sites": [["Co", "3a", 0, 0, 0], ["Cr", "3b", 0, 0, 0.5], ["B", "6c", 0, 0, 0.2535], ["O", "18f", 0.0059, 0.3067, 0.748]], "relaxed_in": "r²SCAN+U (U = 2.3 eV on Co and 1 eV on Cr)", "starting_structure": "a calculated one from the Open Quantum Materials Database"}, "values": {"band_gap_eV": 2.83, "gap_type": "direct, or nearly so", "least_direct_gap_eV": 2.83, "numerical_error_eV": 0.12, "band_gap_with_spin_orbit_eV": 2.82, "band_gap_in_r²SCAN_eV": 1.53, "quasiparticle_weight_at_valence_top": 0.7, "quasiparticle_weight_at_conduction_bottom": 0.68}, "ground_state": {"method": "r²SCAN+U", "program": "our DFT code", "energy_above_hull_meV_per_atom": 30, "band_gap_eV": 2.13, "magnetic_order": "antiferromagnetic"}, "notes_on_the_results": {"notes": ["Other k-points, in another valley or along a flat band, lie so near an edge in energy that whether the gap is direct is too close to tell.", "By their charge within the atoms' spheres, the states at the top are 41% Cr d, 32% O p and 17% Co d, and those at the bottom 63% Co d and 15% Cr d. In these runs r²SCAN's own gap is 1.53 eV. The electrons' permittivity ε∞, in the RPA on r²SCAN's orbitals, is 5.4 on the finest mesh. The quasiparticles' weights Z are 0.70 at the top and 0.68 at the bottom.", "Convergence: meshes of 8 and 12 k-points, with the screening and the empty bands cut off at 100 eV, put the two edge states 3.09 eV apart. Extrapolating the mesh changes that by −0.01 eV, and extrapolating the basis by −0.26 eV. These steps are numerical, and only their sum is G₀W₀'s gap. The basis's effect was found by G₀W₀ from r²SCAN+U on a coarse mesh, with cutoffs of up to 340 eV, and carried to these states by a fit on their orbitals. The gap's numerical error is about ±0.12 eV, mostly from the basis.", "With spin–orbit coupling and the spins along c, the gap is 2.82 eV. The shifts are those of like states in self-consistent r²SCAN+U, at the edges' k-points and others near them in energy. That run has a U of 4 eV, starts from the collinear filling of the d orbitals, and tries no other."]}, "run_times": {"this_property": ["Our DFT code, r²SCAN+U single point with band energies (20 atoms, 224 k-points, bands at 5 k-points, spin-polarised): 2.5 min on 16 vCPUs (Intel Xeon)."]}}